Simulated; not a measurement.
{"series": "Loss of X from Si(NMe2)2X2 as a radical, in the gas", "what_changes": "the ligand X", "about": "These values are gathered from the members' own records, and the series may have further members that aren't given here. A pair of members is compared in the methods that have both. The methods disagree on it if two put it in opposite orders, each by more than any stated margin, and it's otherwise too close to tell if one is within that margin. Signs are counted likewise. A percentage is null where the mean size is within the margin. Agreement between methods doesn't show that they're right.", "quantities": [{"quantity": "the reaction's enthalpy at 298 K, in kJ/mol", "methods_and_checks": ["Single points, in Gaussian bases, on PBE0-D3(BJ) structures, with shared vibrational and spin–orbit terms. CCSD(T) is in a triple-zeta basis, with MP2's correction to quadruple zeta. A member may never have been made. The check that follows covers only the members that are marked as within it. On 36 measured main-group bond enthalpies (nearly all to H, halogens or alkyls, and none of them to Ga or In), ωB97M-V is off by a mean of 10 kJ/mol (3.1%), and passes the marks that were set beforehand."], "members": [{"member": "SiH2(NMe2)2 (X = H)", "note": "It's within the check.", "ωB97M-V": 390.1, "PBE0-D3(BJ)": 364.9, "r²SCAN-D4": 364.0, "ωB97M(2)": 388.3, "CCSD(T)": 386.8}, {"member": "SiMe2(NMe2)2 (X = Me)", "note": "It's within the check.", "ωB97M-V": 394.1, "PBE0-D3(BJ)": 369.9, "r²SCAN-D4": 351.5, "ωB97M(2)": 390.3, "CCSD(T)": 381.8}, {"member": "SiCl2(NMe2)2 (X = Cl)", "note": "It's within the check.", "ωB97M-V": 489.3, "PBE0-D3(BJ)": 468.1, "r²SCAN-D4": 464.3, "ωB97M(2)": 482.7, "CCSD(T)": 475.7}, {"member": "Si(NH2)2(NMe2)2 (X = NH2, amido)", "ωB97M-V": 475.7, "PBE0-D3(BJ)": 446.9, "r²SCAN-D4": 435.3, "ωB97M(2)": 473.6, "CCSD(T)": 466.8}, {"member": "Si(NMe2)2(OH)2 (X = OH, hydroxo)", "ωB97M-V": 568.0, "PBE0-D3(BJ)": 537.5, "r²SCAN-D4": 535.0, "ωB97M(2)": 564.5, "CCSD(T)": 563.1}, {"member": "Si(NMe2)2(OiPr)2 (X = OiPr, isopropoxo)", "ωB97M-V": 527.7, "PBE0-D3(BJ)": 491.6, "r²SCAN-D4": 483.0, "ωB97M(2)": 524.4, "CCSD(T)": 527.3}], "agreement": {"margin": 4.0, "all methods": {"on_each_member's_sign": {"agree": 6, "disagree": 0}, "on_each_pair's_order": {"agree": 14, "disagree": 1}}, "PBE0-D3(BJ) against ωB97M-V": {"on_each_member's_sign": {"agree": 6, "disagree": 0}, "on_each_pair's_order": {"agree": 14, "disagree": 0, "too_close_to_tell": 1}, "mean_difference": -27.7, "mean_absolute_difference_as_percent_of_the_mean_size": 5.8, "mean_absolute_difference_in_changes_between_members_as_percent_of_their_mean_size": 7.4}, "r²SCAN-D4 against ωB97M-V": {"on_each_member's_sign": {"agree": 6, "disagree": 0}, "on_each_pair's_order": {"agree": 14, "disagree": 0, "too_close_to_tell": 1}, "mean_difference": -35.3, "mean_absolute_difference_as_percent_of_the_mean_size": 7.4, "mean_absolute_difference_in_changes_between_members_as_percent_of_their_mean_size": 11.9}, "ωB97M(2) against ωB97M-V": {"on_each_member's_sign": {"agree": 6, "disagree": 0}, "on_each_pair's_order": {"agree": 14, "disagree": 0, "too_close_to_tell": 1}, "mean_difference": -3.52, "mean_absolute_difference_as_percent_of_the_mean_size": 0.7, "mean_absolute_difference_in_changes_between_members_as_percent_of_their_mean_size": 2.2}, "CCSD(T) against ωB97M-V": {"on_each_member's_sign": {"agree": 6, "disagree": 0}, "on_each_pair's_order": {"agree": 14, "disagree": 0, "too_close_to_tell": 1}, "mean_difference": -7.23, "mean_absolute_difference_as_percent_of_the_mean_size": 1.5, "mean_absolute_difference_in_changes_between_members_as_percent_of_their_mean_size": 7.4}}}, {"quantity": "the length of the bond that breaks, in Å", "methods_and_checks": ["Relaxed in PBE0-D3(BJ), in the DFT code. On 33 measured gas-phase bond lengths, PBE0-D3(BJ) is off by a mean of 0.009 Å (0.5%), and passes the marks that were set beforehand."], "members": [{"member": "SiH2(NMe2)2 (X = H)", "PBE0-D3(BJ)": 1.493}, {"member": "SiMe2(NMe2)2 (X = Me)", "PBE0-D3(BJ)": 1.873}, {"member": "SiCl2(NMe2)2 (X = Cl)", "PBE0-D3(BJ)": 2.062}, {"member": "Si(NH2)2(NMe2)2 (X = NH2, amido)", "PBE0-D3(BJ)": 1.723}, {"member": "Si(NMe2)2(OH)2 (X = OH, hydroxo)", "PBE0-D3(BJ)": 1.651}, {"member": "Si(NMe2)2(OiPr)2 (X = OiPr, isopropoxo)", "PBE0-D3(BJ)": 1.644}]}]}